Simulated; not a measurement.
{"formula": "SrPtWO6", "space_group": "P312", "property": "effective masses", "method": {"name": "r²SCAN without spin–orbit coupling or phonons, as the bare bands' conductivity masses, averaged over each edge's carriers at 300 K", "program": "The DFT code and BoltzTraP2 26.3.1"}, "notes": ["A carrier's mass is the harmonic mean over directions.", "The distance to the next band is the least at one k-point, among the states within 0.1 eV of the edge.", "Spin–orbit coupling on its heavy atoms can change the masses markedly.", "Coordinates of k are in the reciprocal axes of the conventional cell.", "The remaining notes are on the crystal's structure and ground state.", "In our tests on compounds of Rh, Ir, Pd, Pt or Au with oxygen or a halogen, the gap in r²SCAN was typically 30 to 50% narrower than HSE06's, which may itself be too wide.", "With spin–orbit coupling a gap in r²SCAN is usually too narrow, so it needn't be nearer the real one than the gap without."], "caution": "Some of these results are doubtful; see the notes after them.", "values": {"electron_mass_mₑ": 3.7, "electron_masses_by_direction_mₑ": {"in the ab plane": 2.6, "along c": 18}, "electron_density_of_states_mass_mₑ": 6.1, "effective_density_of_conduction_states_at_300_K_per_cm3": 3.8e+20, "conduction_bottom_at": "near k = (0.66, −0.33, 0.43)", "distance_to_the_next_conduction_band_eV": 0.15, "hole_mass_mₑ": 1.9, "hole_masses_by_direction_mₑ": {"in the ab plane": 1.6, "along c": 2.9}, "hole_density_of_states_mass_mₑ": 2.8, "effective_density_of_valence_states_at_300_K_per_cm3": 1.2e+20, "valence_top_at": "near k = (0.66, −0.33, 0.03)", "distance_to_the_next_valence_band_eV": 0.23}, "structure": {"cell": {"a": 5.254, "c": 5.322}, "sites": [["Sr", "1a", 0, 0, 0], ["Pt", "1d", "1/3", "2/3", 0.5], ["W", "1f", "2/3", "1/3", 0.5], ["O", "6l", 0.3813, 0.0127, 0.2984]], "relaxed_in": "r²SCAN", "starting_structure": "a calculated one from the Alexandria database"}, "ground_state": {"method": "r²SCAN", "program": "dft", "energy_above_hull_meV_per_atom": 115, "magnetic_order": "none"}, "notes_on_the_results": {"on_the_method": {"known_error": "We have no test on bands as narrow as its electrons', whose masses depend strongly on the functional, and whose real carriers often hop as small polarons."}}, "run_times": {"this_property": ["r²SCAN single point with band energies, 3 runs (9 atoms, 81 k-points): from 6 s (bands at 7 k-points) to 11 s (bands at 65 k-points) on 4 vCPUs (AMD EPYC), summing to 24 s.", "r²SCAN single point with band energies, 3 runs (9 atoms, 81 k-points): from 9 s (bands at 220 k-points) to 14 s (bands at 320 k-points) on 16 vCPUs (AMD EPYC), summing to 32 s.", "BoltzTraP2, band interpolation and Boltzmann transport (9 atoms, 4 bands, 256 irreducible k-points): 7 s on 4 vCPUs (Intel Xeon).", "Together these used 11 vCPU-minutes."]}}